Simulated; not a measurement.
{"series": "Permittivity and gap: perovskite AZrO₃ with 1 Bi for A and 1 Na for A in 8 formula units, in the lowest arrangement found, stress-free", "what_changes": "A", "about": "These values are gathered from the members' own records, and the series may have further members that aren't given here. A pair of members is compared in the methods that have both. The methods disagree on it if two put it in opposite orders, each by more than any stated margin, and it's otherwise too close to tell if one is within that margin. Signs are counted likewise. A percentage is null where the mean size is within the margin. Agreement between methods doesn't show that they're right.", "quantities": [{"quantity": "1000 over the mean static permittivity", "methods_and_checks": ["DFT in VASP at 0 K, in small ordered cells, from structures that the learned potential PET-MAD proposed. Each functional has its own relaxations. A ferroelectric cell's permittivity is that of one frozen domain. So a dopant or strain that makes it more polar can lower it here, and yet raise it at room temperature, by bringing the Curie point nearer. No such permittivity has a check against measurements. Of the checks against measurements that bear on such cells, r²SCAN+rVV10 passed 2 and missed 1, as the members' records say. It missed the check of changes with doping and alloying. A doped cell is one arrangement in one shape of cell, either of which can decide the sign of a change."], "members": [{"member": "Ba", "note": "By formal charges, its ions' shifts give a polarisation in µC/cm² of 14.8 in r²SCAN+rVV10, 15.6 in PBEsol and 14.3 in the LDA. Its own record lists a doubt.", "r²SCAN+rVV10": 22.9, "PBEsol": 19.3, "LDA": 22.4}, {"member": "Sr", "note": "By formal charges, its ions' shifts give a polarisation in µC/cm² of 8.9 in r²SCAN+rVV10, 8.4 in PBEsol and 5.1 in the LDA. Its own record lists a doubt.", "r²SCAN+rVV10": 24.1, "PBEsol": 19.9, "LDA": 20.1}], "agreement": {"margin": 0.4, "all methods": {"on_each_member's_sign": {"agree": 2, "disagree": 0}, "on_each_pair's_order": {"agree": 0, "disagree": 1}}, "PBEsol against r²SCAN+rVV10": {"on_each_member's_sign": {"agree": 2, "disagree": 0}, "on_each_pair's_order": {"agree": 1, "disagree": 0}, "mean_difference": -3.9, "mean_absolute_difference_as_percent_of_the_mean_size": 16.6, "mean_absolute_difference_in_changes_between_members_as_percent_of_their_mean_size": 50.0}, "LDA against r²SCAN+rVV10": {"on_each_member's_sign": {"agree": 2, "disagree": 0}, "on_each_pair's_order": {"agree": 0, "disagree": 1}, "mean_difference": -2.25, "mean_absolute_difference_as_percent_of_the_mean_size": 9.6, "mean_absolute_difference_in_changes_between_members_as_percent_of_their_mean_size": 291.7}}}, {"quantity": "the permittivity between fields of ±1 MV/cm along the most polarisable axis", "methods_and_checks": ["DFT in VASP at 0 K, in small ordered cells, from structures that the learned potential PET-MAD proposed. Each functional has its own relaxations. For such cells it has no check against measurements. A doped cell is one arrangement in one shape of cell, either of which can decide the sign of a change."], "members": [{"member": "Ba", "note": "Its own record lists a doubt.", "r²SCAN+rVV10": 48.4, "PBEsol": 59.2, "LDA": 48.5}, {"member": "Sr", "note": "The field switches it in PBEsol. Its own record lists a doubt.", "r²SCAN+rVV10": 41.5, "PBEsol": 124.0, "LDA": 78.9}], "agreement": {"margin": 1.5, "all methods": {"on_each_member's_sign": {"agree": 2, "disagree": 0}, "on_each_pair's_order": {"agree": 0, "disagree": 1}}, "PBEsol against r²SCAN+rVV10": {"on_each_member's_sign": {"agree": 2, "disagree": 0}, "on_each_pair's_order": {"agree": 0, "disagree": 1}, "mean_difference": 46.7, "mean_absolute_difference_as_percent_of_the_mean_size": 103.8, "mean_absolute_difference_in_changes_between_members_as_percent_of_their_mean_size": 1039.1}, "LDA against r²SCAN+rVV10": {"on_each_member's_sign": {"agree": 2, "disagree": 0}, "on_each_pair's_order": {"agree": 0, "disagree": 1}, "mean_difference": 18.8, "mean_absolute_difference_as_percent_of_the_mean_size": 41.7, "mean_absolute_difference_in_changes_between_members_as_percent_of_their_mean_size": 540.6}}}, {"quantity": "the gap, in eV", "methods_and_checks": ["DFT in VASP at 0 K, in small ordered cells, from structures that the learned potential PET-MAD proposed. Each functional has its own relaxations, but for the hybrids and any G₀W₀, which are on the r²SCAN+rVV10 structures. Of the checks against measurements that bear on such cells, HSE06 passed 1 and missed none, as the members' records say. A doped cell is one arrangement in one shape of cell, either of which can decide the sign of a change."], "members": [{"member": "Ba", "note": "Its own record lists a doubt.", "r²SCAN+rVV10": 3.83, "PBEsol": 3.31, "LDA": 3.34, "HSE06": 4.85, "dielectric-dependent hybrid": 5.16}, {"member": "Sr", "note": "Its own record lists a doubt.", "r²SCAN+rVV10": 4.03, "PBEsol": 3.54, "LDA": 3.55, "HSE06": 4.98, "dielectric-dependent hybrid": 5.35}], "agreement": {"margin": 0.02, "all methods": {"on_each_member's_sign": {"agree": 2, "disagree": 0}, "on_each_pair's_order": {"agree": 1, "disagree": 0}}, "PBEsol against r²SCAN+rVV10": {"on_each_member's_sign": {"agree": 2, "disagree": 0}, "on_each_pair's_order": {"agree": 1, "disagree": 0}, "mean_difference": -0.505, "mean_absolute_difference_as_percent_of_the_mean_size": 12.8, "mean_absolute_difference_in_changes_between_members_as_percent_of_their_mean_size": 15.0}, "LDA against r²SCAN+rVV10": {"on_each_member's_sign": {"agree": 2, "disagree": 0}, "on_each_pair's_order": {"agree": 1, "disagree": 0}, "mean_difference": -0.485, "mean_absolute_difference_as_percent_of_the_mean_size": 12.3, "mean_absolute_difference_in_changes_between_members_as_percent_of_their_mean_size": 5.0}, "HSE06 against r²SCAN+rVV10": {"on_each_member's_sign": {"agree": 2, "disagree": 0}, "on_each_pair's_order": {"agree": 1, "disagree": 0}, "mean_difference": 0.985, "mean_absolute_difference_as_percent_of_the_mean_size": 25.1, "mean_absolute_difference_in_changes_between_members_as_percent_of_their_mean_size": 35.0}, "dielectric-dependent hybrid against r²SCAN+rVV10": {"on_each_member's_sign": {"agree": 2, "disagree": 0}, "on_each_pair's_order": {"agree": 1, "disagree": 0}, "mean_difference": 1.32, "mean_absolute_difference_as_percent_of_the_mean_size": 33.7, "mean_absolute_difference_in_changes_between_members_as_percent_of_their_mean_size": 5.0}}}]}